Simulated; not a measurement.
{"formula": "Y2Pt4AgAl3", "space_group": "P-4m2", "property": "optical response and colour of a metal", "method": {"name": "r²SCAN", "program": "dft", "known_error": "In our tests on 21 metals, its reflectance near 633 nm missed the measured one by 4 percentage points in the median, but by 19 to 28 in copper, TiN and AuAl₂, and in an earlier test by 38 in VN."}, "notes": ["The spectrum is that of independent particles, without local fields or spin–orbit coupling. The free electrons' damping isn't calculated, but taken as 0.1 eV. The transitions between bands are smeared by 0.1 eV, and their lifetimes, which would smooth peaks and dips, are left out.", "A reflectance is a flat surface's at normal incidence, and the colour is that of its mirror reflection in daylight. They and ε are means over polarisations. The film is free-standing and has that mean ε, and the sunlight is AM1.5G. The sphere is far smaller than the wavelength, and a value for a range is a mean over photon energy. The dip is the lowest clear local minimum from 390 to 750 nm, and its place is only rough.", "The lowest plasmon is taken as the first energy at which ε₁ rises through zero with an ε₂ under 2, or under 5 if that zero is sharp. The strongest peak of energy loss can lie far higher. Over 8 eV ε₁ often grazes zero, so the plasmon can be many eV wide, and another zero could have counted. Its energy hasn't been tested against measurement."], "values": {"unscreened_plasma_energy_of_free_electrons_eV": 4.17, "least_unscreened_plasma_energy_over_polarisations_eV": 3.55, "polarisation_of_plasmon_and_onset": "across c", "lowest_plasmon_eV": 13.68, "interband_onset_eV": null, "reflectance_percent": {"450 nm": 39, "550 nm": 56, "633 nm": 61, "650 nm": 62}, "permittivity_at_633_nm": {"ε1": -7.1, "ε2": 13}, "dip_in_reflectance": {"wavelength_nm": 400, "reflectance_percent": 36}, "interband_ε2": {"0.5 eV": 92, "0.75 eV": 63, "1 eV": 37, "1.25 eV": 26, "1.5 eV": 22, "2 eV": 13, "3 eV": 7.8, "5 eV": 6.9}, "plasmonic_quality_−ε1/ε2_at_633_nm": 0.53, "colour_CIELAB": {"L*": 80, "a*": -1, "b*": 16, "C*": 16}, "sunlight_absorbed_by_an_opaque_piece_percent": 37, "daylight_through_a_10_nm_film_percent": 36, "width_of_hyperbolic_range_eV": 0.0, "absorption_of_a_small_sphere_in_water_um2_per_um3": {"400 to 700 nm": 25, "700 to 1350 nm": 5.0}, "mean_interband_ε2_from_800_to_2500_nm": 44}, "structure": {"cell": {"a": 4.048, "c": 11.323}, "sites": [["Y", "2g", 0, 0.5, 0.2539], ["Pt", "1a", 0, 0, 0], ["Pt", "1b", 0.5, 0.5, 0], ["Pt", "2g", 0, 0.5, 0.6596], ["Ag", "1c", 0.5, 0.5, 0.5], ["Al", "1d", 0, 0, 0.5], ["Al", "2g", 0, 0.5, 0.8736]], "relaxed_in": "r²SCAN", "starting_structure": "a calculated one from the Alexandria database"}, "ground_state": {"method": "r²SCAN", "program": "dft", "energy_above_hull_meV_per_atom": 93, "magnetic_order": "none"}, "notes_on_the_results": {"notes": ["The free electrons' plasma energy is 4.17 eV (4.5 across c and 3.5 along c). The plasmon is given for light polarised across c, where the crystal conducts best. That polarisation's ε₁ first rises through zero at 3.05 eV, but with an ε₂ of 8.8 that is too damped to count as a plasmon. The lowest zero that is sharp, or has little loss, is the plasmon at 13.68 eV.", "Up to 8 eV, the mean ε₂ of the transitions between bands has a local peak of 11 at 3.5 eV. For light polarised across c, the ε₂ of the transitions between bands is already over 1 at 0.3 eV, the lowest energy that is looked at, so no onset is given. A clear window, in which it stays under 1 just above the plasmon, is looked for only where the plasmon lies under 5 eV.", "At 633 nm, by axis, ε is −5.5 + 15i across c and −10 + 9.8i along c. Depending on the polarisation, it reflects 58% across c and 69% along c, a contrast of 11 points.", "Between 0.5 and 5 eV, a small sphere of it in water absorbs with its most prominent peak at 2.51 eV, where its cross-section for each volume is 32 μm² per μm³ and ε is −1.4 + 4.8i for the polarisation that absorbs most. By 5 eV that cross-section has risen further, to 73. The sphere's plasmon needs ε₁ near −3.5 and a small ε₂.", "From 3.31 eV to 4.15 eV, ε₁ is negative for one polarisation and positive for another, and that is the widest of several such stretches. But to count as hyperbolic it has to be larger in size than ε₂ in both, and no such range is 0.05 eV wide. Within that stretch it comes nearest at 4.00 eV, where ε is −0.59 + 8.3i across c and 2.1 + 12i along c."]}, "run_times": {"this_property": ["r²SCAN single point with independent-particle optics (10 atoms, 324 k-points, 162-point k-mesh for the optics, 150 bands, k·p interpolation between the k-points): 2.5 min on 4 vCPUs (Intel Xeon)."]}}